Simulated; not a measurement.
{"formula": "BaLuCuTe2Se", "space_group": "Cmcm", "property": "Bader charges", "method": {"name": "r²SCAN+rVV10, with Bader's analysis of the density", "program": "our DFT code", "known_error": "In our tests on over 100 crystals, our DFT code's and VASP's mean charges of an element differed by 0.01 e in the median, and by about 0.3 e at most, in perchlorates, where our DFT code's match a calculation with all the electrons."}, "notes": ["A Bader charge is not an oxidation state: in a salt it's usually smaller, and in an alloy it also counts how the atoms share the space.", "Our own script averages the atoms' charges, and gives any maximum of the density on a bond between two like atoms of a non-metal or metalloid to those atoms.", "The values leave out spin–orbit coupling.", "The remaining notes are on the crystal's structure and ground state.", "r²SCAN+rVV10 puts Cu's and Ag's filled d levels too high, so such a compound's gap is typically 0.6 to 1.1 eV too narrow, and can close.", "With spin–orbit coupling a gap in r²SCAN+rVV10 is usually too narrow, so it needn't be nearer the real one than the gap without."], "structure": {"cell": {"a": 4.284, "b": 14.624, "c": 10.709}, "sites": [["Ba", "4c", 0, 0.2677, 0.25], ["Lu", "4a", 0, 0, 0], ["Cu", "4c", 0, 0.5285, 0.25], ["Te", "8f", 0, 0.3618, 0.5574], ["Se", "4c", 0, 0.9386, 0.25]], "relaxed_in": "r²SCAN+rVV10", "starting_structure": "a calculated one from the Open Quantum Materials Database"}, "values": {"mean_charges_e": {"Ba": 1.41, "Lu": 1.84, "Cu": 0.25, "Te": -1.15, "Se": -1.2}, "mean_basin_volumes_Å3": {"Ba": 27.1, "Lu": 15.1, "Cu": 15.2, "Te": 40.0, "Se": 30.3}}, "ground_state": {"method": "r²SCAN+rVV10", "program": "our DFT code", "energy_above_hull_meV_per_atom": 1, "magnetic_order": "none"}, "run_times": {"this_property": ["Our DFT code, r²SCAN+rVV10 single point with Bader charges (12 atoms, 120 k-points): 81 s on 4 vCPUs (Intel Xeon)."]}}